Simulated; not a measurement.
{"formula": "C24H20Br2N2O4", "space_group": "P-1", "property": "electric field gradients and quadrupole couplings", "method": {"name": "r²SCAN+rVV10", "program": "dft", "known_error": "In our tests on 74 crystals, 83 quadrupole couplings of various elements lay typically 10% from the measured ones, and within 25% four times in five, though small ones can be far off."}, "notes": ["The gradients are for atoms at rest. Vzz is the tensor's principal value of largest size. A coupling is the size of eQVzz/h, for the isotope's tabulated quadrupole moment Q (Stone, IAEA, INDC(NDS)-0833, 2021). A site's number counts its element's sites in the structure's order.", "Our tests had no ²H, and no ¹⁴N in a molecule. Where water or a CH₃, NH₃ or NH₄ group turns, a measured coupling is an average, and can be far smaller.", "The remaining notes are on the crystal's structure and ground state.", "In a crystal of molecules, the gap in r²SCAN+rVV10 was typically 35 to 45% narrower than by G₀W₀ in our tests."], "caution": "Some of these results are doubtful; see the notes after them.", "values": {"sites": {"C1": {"Vzz_1e21_V_per_m2": 3.04, "asymmetry": 0.07}, "C2": {"Vzz_1e21_V_per_m2": -3.57, "asymmetry": 0.69}, "C3": {"Vzz_1e21_V_per_m2": 2.46, "asymmetry": 0.28}, "C4": {"Vzz_1e21_V_per_m2": 2.56, "asymmetry": 0.24}, "C5": {"Vzz_1e21_V_per_m2": 3.86, "asymmetry": 0.31}, "C6": {"Vzz_1e21_V_per_m2": 2.58, "asymmetry": 0.16}, "C7": {"Vzz_1e21_V_per_m2": 1.08, "asymmetry": 0.9}, "C8": {"Vzz_1e21_V_per_m2": 1.23, "asymmetry": 0.63}, "C9": {"Vzz_1e21_V_per_m2": 2.59, "asymmetry": 0.49}, "C10": {"Vzz_1e21_V_per_m2": -3.63, "asymmetry": 0.19}, "C11": {"Vzz_1e21_V_per_m2": 3.16, "asymmetry": 0.37}, "C12": {"Vzz_1e21_V_per_m2": 2.3, "asymmetry": 0.36}, "H1": {"Vzz_1e21_V_per_m2": 2.85, "asymmetry": 0.06, "isotope": "2H", "quadrupole_coupling_size_MHz": 0.197, "highest_NQR_line_MHz": 0.151}, "H2": {"Vzz_1e21_V_per_m2": 2.71, "asymmetry": 0.03, "isotope": "2H", "quadrupole_coupling_size_MHz": 0.187, "highest_NQR_line_MHz": 0.142}, "H3": {"Vzz_1e21_V_per_m2": 2.68, "asymmetry": 0.06, "isotope": "2H", "quadrupole_coupling_size_MHz": 0.185, "highest_NQR_line_MHz": 0.142}, "H4": {"Vzz_1e21_V_per_m2": 3.02, "asymmetry": 0.05, "isotope": "2H", "quadrupole_coupling_size_MHz": 0.208, "highest_NQR_line_MHz": 0.159}, "H5": {"Vzz_1e21_V_per_m2": 2.59, "asymmetry": 0.07, "isotope": "2H", "quadrupole_coupling_size_MHz": 0.179, "highest_NQR_line_MHz": 0.137}, "H6": {"Vzz_1e21_V_per_m2": 2.9, "asymmetry": 0.05, "isotope": "2H", "quadrupole_coupling_size_MHz": 0.2, "highest_NQR_line_MHz": 0.153}, "H7": {"Vzz_1e21_V_per_m2": 2.88, "asymmetry": 0.08, "isotope": "2H", "quadrupole_coupling_size_MHz": 0.199, "highest_NQR_line_MHz": 0.153}, "H8": {"Vzz_1e21_V_per_m2": 2.79, "asymmetry": 0.03, "isotope": "2H", "quadrupole_coupling_size_MHz": 0.193, "highest_NQR_line_MHz": 0.146}, "H9": {"Vzz_1e21_V_per_m2": 2.87, "asymmetry": 0.08, "isotope": "2H", "quadrupole_coupling_size_MHz": 0.198, "highest_NQR_line_MHz": 0.153}, "H10": {"Vzz_1e21_V_per_m2": 2.54, "asymmetry": 0.06, "isotope": "2H", "quadrupole_coupling_size_MHz": 0.176, "highest_NQR_line_MHz": 0.134}, "O1": {"Vzz_1e21_V_per_m2": 16.8, "asymmetry": 0.26, "isotope": "17O", "quadrupole_coupling_size_MHz": 10.4, "highest_NQR_line_MHz": 3.07}, "O2": {"Vzz_1e21_V_per_m2": -19.0, "asymmetry": 0.94, "isotope": "17O", "quadrupole_coupling_size_MHz": 11.7, "highest_NQR_line_MHz": 3.14}, "N": {"Vzz_1e21_V_per_m2": 11.9, "asymmetry": 0.67, "isotope": "14N", "quadrupole_coupling_size_MHz": 5.87, "highest_NQR_line_MHz": 5.38}, "Br": {"Vzz_1e21_V_per_m2": 73.0, "asymmetry": 0.08, "Vzz_axis": "towards a neighbouring C", "isotope": "79Br", "quadrupole_coupling_size_MHz": 545, "highest_NQR_line_MHz": 273}}}, "structure": {"cell": {"a": 5.595, "b": 7.219, "c": 13.391, "alpha": 94.14, "beta": 99.08, "gamma": 101.85}, "sites": [["C", "2i", 0.0058, 0.0821, 0.3575], ["C", "2i", 0.0808, 0.7791, 0.3945], ["C", "2i", 0.1414, 0.3138, 0.6669], ["C", "2i", 0.1584, 0.9755, 0.4076], ["C", "2i", 0.1888, 0.3988, 0.1675], ["C", "2i", 0.2164, 0.007, 0.705], ["C", "2i", 0.2099, 0.203, 0.1247], ["C", "2i", 0.2784, 0.2557, 0.941], ["C", "2i", 0.2905, 0.2052, 0.7176], ["C", "2i", 0.3464, 0.2194, 0.0383], ["C", "2i", 0.4752, 0.6999, 0.2088], ["C", "2i", 0.493, 0.259, 0.8976], ["H", "2i", 0.0624, 0.2361, 0.3689], ["H", "2i", 0.0236, 0.1156, 0.098], ["H", "2i", 0.0659, 0.3872, 0.224], ["H", "2i", 0.0986, 0.2731, 0.9062], ["H", "2i", 0.1115, 0.4721, 0.1056], ["H", "2i", 0.2, 0.4672, 0.6756], ["H", "2i", 0.3305, 0.0454, 0.4568], ["H", "2i", 0.3027, 0.1337, 0.1844], ["H", "2i", 0.3311, 0.9222, 0.7454], ["H", "2i", 0.318, 0.7558, 0.2286], ["O", "2i", 0.4149, 0.7962, 0.9463], ["O", "2i", 0.4314, 0.5004, 0.2142], ["N", "2i", 0.3219, 0.7719, 0.0371], ["Br", "2i", 0.2871, 0.6318, 0.4635]], "relaxed_in": "r²SCAN+rVV10", "starting_structure": "a measured one from the Crystallography Open Database"}, "ground_state": {"method": "r²SCAN+rVV10", "program": "dft", "energy_above_hull_meV_per_atom": 338, "magnetic_order": "none"}, "notes_on_the_results": {"notes": ["By Löwdin's projections, Br's p orbital along the axis of Vzz holds 1.21 electrons, and the two across it 1.94 each on average. These counts move charge from anions to cations, so they compare only between sites with like neighbours, and to about 0.03 electron. In our tests such counts followed large changes of a gradient, but not always those of about 10%.", "Where the asymmetry is near 1, Vzz's sign and axis say little."]}, "run_times": {"this_property": ["r²SCAN+rVV10 single point with electric field gradients (52 atoms, 84 k-points): 26 s on 16 vCPUs (AMD EPYC).", "r²SCAN+rVV10 single point (52 atoms, 84 k-points): 37 s on 16 vCPUs (AMD EPYC).", "Together these used 17 vCPU-minutes."]}}